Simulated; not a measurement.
{"material": "amorphous Sn₁₃Sb₆Ge₅Se₇₆", "nominal_atomic_percent": {"Ge": 5.0, "Sb": 6.0, "Se": 76.0, "Sn": 13.0}, "how_its_cells_were_made": "A learned potential (a NEP) cooled 6 melts of about 100 atoms (starting temperature 1200 K) at 0.7 K/ps, under 0.3 GPa, and another, PET-MAD, annealed them. VASP, in r²SCAN+rVV10 without spin, then relaxed each glass's atoms and volume at 0 K. The melts were cooled under a load, which was chosen to bring six trial glasses near their measured densities. So fast a quench leaves more disorder than a real glass has, and the composition may really crystallise or unmix.", "cell": "Number 4 of 6. One cell's values scatter about the glass's.", "atoms_in_the_cell": {"Ge": 5, "Sb": 6, "Se": 76, "Sn": 13}, "structure": {"method": "A learned potential's quench, last relaxed in r²SCAN+rVV10 by our DFT code.", "cubic_cell_side_angstrom": 14.603, "positions_angstrom": {"Ge": [[12.97, 2.04, 11.86], [1.93, 10.81, 0.29], [0.12, 7.61, 0.19], [12.17, 13.79, 4.44], [0.04, 11.83, 8.92]], "Sb": [[13.74, 7.19, 3.82], [4.06, 5.8, 9.95], [12.25, 12.27, 1.44], [7.13, 3.18, 4.27], [10.74, 1.26, 14.26], [5.44, 2.46, 11.11]], "Se": [[3.91, 14.56, 12.48], [13.85, 9.05, 1.86], [13.89, 14.45, 5.94], [5.82, 7.01, 4.36], [1.18, 5.58, 0.71], [12.35, 5.63, 6.13], [11.03, 4.71, 2.04], [7.06, 1.24, 6.01], [5.4, 7.75, 11.1], [0.34, 3.3, 12.1], [8.41, 9.52, 14.0], [7.11, 10.85, 2.36], [14.29, 9.91, 10.24], [3.89, 4.3, 12.07], [2.83, 1.05, 5.59], [13.76, 2.01, 4.99], [13.14, 6.41, 10.03], [12.5, 12.23, 8.03], [10.91, 8.61, 8.41], [0.79, 3.55, 8.29], [6.12, 0.11, 1.4], [9.3, 12.9, 6.37], [11.26, 3.47, 12.66], [4.21, 11.29, 0.05], [6.41, 11.43, 4.51], [12.81, 3.3, 1.52], [1.39, 4.52, 3.84], [6.76, 3.98, 9.42], [11.28, 2.6, 8.63], [6.67, 5.77, 14.54], [9.02, 7.2, 1.72], [9.28, 8.93, 5.08], [10.05, 0.13, 5.16], [1.79, 7.12, 10.17], [12.53, 0.98, 9.77], [7.32, 0.14, 9.31], [9.06, 4.47, 5.44], [8.86, 1.84, 2.82], [3.5, 10.67, 10.87], [2.33, 2.44, 0.48], [11.64, 11.3, 12.39], [9.59, 13.59, 8.67], [12.86, 0.03, 2.35], [9.84, 13.08, 0.83], [1.64, 7.26, 7.79], [1.97, 8.71, 13.81], [4.14, 10.95, 4.65], [13.01, 0.26, 13.42], [0.58, 12.24, 13.58], [13.44, 9.05, 5.59], [4.42, 8.65, 7.38], [6.08, 12.93, 9.78], [9.05, 3.64, 1.31], [9.06, 11.58, 9.6], [2.9, 12.64, 3.47], [9.22, 0.48, 12.24], [4.49, 4.41, 6.55], [6.7, 9.31, 7.78], [1.28, 11.09, 2.62], [5.89, 2.29, 0.46], [1.87, 0.33, 1.39], [3.85, 1.47, 9.29], [12.83, 6.91, 13.54], [0.82, 13.84, 9.95], [4.16, 3.27, 1.71], [5.14, 7.46, 0.53], [5.27, 12.49, 7.57], [11.75, 11.53, 3.9], [7.34, 11.27, 12.85], [8.36, 4.41, 11.1], [1.38, 11.44, 7.02], [10.51, 8.41, 3.15], [1.69, 6.8, 4.33], [10.82, 6.62, 9.62], [7.45, 7.11, 8.17], [9.36, 8.18, 12.27]], "Sn": [[13.63, 7.38, 7.62], [9.5, 12.63, 12.89], [7.99, 6.77, 5.69], [3.96, 13.83, 0.35], [11.75, 10.62, 9.92], [7.36, 6.56, 12.16], [6.76, 8.3, 2.36], [13.16, 3.43, 7.1], [2.11, 3.47, 6.06], [2.26, 12.75, 11.73], [3.46, 10.82, 8.32], [13.73, 4.55, 14.01], [4.81, 1.89, 6.97]]}}, "density": {"method": "The volume that VASP's r²SCAN+rVV10 gave after the learned potential's quench.", "known_error": "It was about 4% under the measured density in 32 chalcogenide glasses and films.", "g_per_cm3": 4.61}, "thermal_conductivity": {"method": "Calculated by the harmonic theory of Allen and Feldman, in r²SCAN+rVV10 without spin, by our plane-wave PAW DFT code. That relaxed the cell's atoms again at its volume, to 0.003 eV/Å, and found its force constants by perturbation theory, at 300 eV and Γ. They were interpolated to 4×4×4 wavevectors, with the long-ranged forces of the Born charges. A mode's diffusivity sums its couplings to the others by the heat flux, and we gave that sum's delta function a Gaussian's standard deviation of 0.34 meV, which is four spacings of the lower half of the modes. The modes have Bose–Einstein statistics, and the structure is frozen at every temperature. Anharmonicity, the long free paths of sound waves, any electrons' heat and a film's interfaces are left out.", "known_error": "It usually reads low, and it failed its check on changes. For about 35 chalcogenide glasses and films at room temperature, it gave a median of about 0.75 of the measured value, and 0.6 to 1.15 for eight in ten. Most bulk selenides read about 0.7, as did Ge₂Sb₂Te₅, the best-measured film, while one laboratory's films and two Te-rich glasses mostly read high. It followed the changes among bulk Ge–Ga–Se glasses, but among like tellurides it did worse than assuming none. Other temperatures are unchecked, and many such glasses soften or crystallise below 600 K.", "at_300_k_w_per_m_k": 0.132, "along_x_y_and_z_at_300_k_w_per_m_k": [0.13, 0.134, 0.131], "by_temperature_w_per_m_k": {"100 K": 0.122, "150 K": 0.127, "200 K": 0.13, "250 K": 0.131, "300 K": 0.132, "400 K": 0.132, "500 K": 0.133, "600 K": 0.133}}, "dielectric_response": {"method": "Perturbation theory in r²SCAN+rVV10 by our DFT code, on one shifted k-point, with the ions' part from the harmonic modes at Γ. One soft mode can dominate that part in a cell.", "known_error": "These weren't checked against measurements, and defect levels in a quenched cell's gap can inflate them. In 99 chalcogenide cells the electronic constant was a median 6% above that of a method in VASP, and the static one 9%.", "electronic_dielectric_constant": 7.41, "static_dielectric_constant": 12.8, "mean_born_charges_e": {"Ge": 2.53, "Sb": 2.7, "Se": -0.89, "Sn": 3.01}}, "run_times": ["r²SCAN+rVV10 relaxation, perturbation theory with a field and Allen–Feldman sums in our DFT code (100 atoms): 1,211 s on 16 vCPUs (AMD EPYC)."]}